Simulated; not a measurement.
{"formula": "CaTi(SO4)3", "space_group": "R3c", "property": "surface energy and band edges", "of": {"face": "(1 1 -2 3)", "terminations": ["2 O, with Ti at 0.17 Å beneath it as cut", "CaO2, with O at 0.30 Å beneath it as cut"]}, "method": {"name": "r²SCAN on a slab", "program": "dft"}, "notes": ["The cut breaks 3.8 Ca–O (2.29 to 2.31 Å), 3.0 Ti–O (1.94 to 1.98 Å) and 0.8 S–O (1.51 Å) bonds per nm², for the two new faces together.", "The slab's two sides differ, so its energy and stress are their means, and any pair of numbers is in the order of the terminations.", "The slab is bare and stoichiometric. A learned potential (PET-OMat) chose its cut.", "The remaining notes are on the crystal's structure and ground state.", "The gap in r²SCAN is typically 20 to 30% too narrow, by our tests."], "caution": "Some of these results are doubtful; see the notes after them.", "values": {"mean_surface_energy_J_per_m2": null, "ionisation_energy_eV": null, "electron_affinity_eV": null}, "structure": {"cell": {"a": 8.645, "c": 23.01}, "sites": [["Ca", "6a", 0, 0, -0.0001], ["Ti", "6a", 0, 0, 0.2135], ["S", "18b", 0.0842, 0.3671, 0.282], ["O", "18b", 0.0292, 0.207, 0.5674], ["O", "18b", 0.0299, 0.2696, 0.9712], ["O", "18b", 0.1026, 0.21, 0.2629], ["O", "18b", 0.2201, 0.4518, 0.3302]], "relaxed_in": "r²SCAN", "starting_structure": "a calculated one from the Materials Project", "slab": {"atoms": 170, "thickness_A": 18.8, "surface_cell": {"a": 9.15, "b": 14.97, "gamma": 74.2}}}, "ground_state": {"method": "r²SCAN", "program": "dft", "energy_above_hull_meV_per_atom": 0, "magnetic_order": "none"}, "notes_on_the_results": {"notes": ["As cut, the slab has an electric field inside, from a polar cut or from charge that passes between its sides, and it wasn't relaxed. Another termination of this face needn't have one. Such a field tilts a slab's levels, and makes its energy depend on its thickness. So its figures are unreliable, and none is given as a value."], "on_the_method": {"known_error": "None applies, since it gives no value."}}, "run_times": {"this_property": ["The learned potential PET-OMat, first guess at the structure, which DFT may not use (34 atoms): 10 s on 4 vCPUs (Intel Xeon).", "The learned potential PET-OMat, screening and relaxations of candidate slabs, 6 runs: from 4.2 min (at most 128 atoms, 1 face) to 17 min (at most 128 atoms, 8 faces) on 16 vCPUs (AMD EPYC), summing to 55 min.", "r²SCAN single point, 19 runs: from 16 s (34 atoms, 42 k-points) to 12 min (170 atoms, 24 k-points, cell with vacuum) on 16 vCPUs (AMD EPYC), summing to 63 min.", "r²SCAN single point, 4 runs (34 atoms, 36 k-points): 22 to 53 s each on 4 vCPUs (AMD EPYC), summing to 2.2 min.", "r²SCAN relaxation in a fixed cell, 2 runs (4 k-points, cell with vacuum): 2.5 min (102 atoms, 14 steps) and 2.6 min (170 atoms, 10 steps) on 16 vCPUs.", "r²SCAN single point with band energies (170 atoms, 6 k-points, bands at 14 k-points, cell with vacuum): 3.9 min on 16 vCPUs (AMD EPYC).", "r²SCAN single point with band energies, 2 runs (34 atoms, bands at 1 k-point): 14 s (16 k-points) and 19 s (25 k-points) on 4 vCPUs (AMD EPYC).", "HSE06 single point (34 atoms, 25 k-points): 34 s on 16 vCPUs (AMD EPYC).", "Together these used 34 vCPU-hours.", "These runs were for 7 cuts of its faces together."]}}